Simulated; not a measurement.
{"series": "Co(iPr-dad)2* → Co(CH3CH(CH3)NCHCNCH(CH3)CH3)(iPr-dad)* + H* (iPr-dad is 1,4-diisopropyl-1,4-diazabutadiene, C8H16N2) on CoSi₂(111)", "what_changes": "the layer that covers the face", "about": "These values are gathered from the members' own records, and the series may have further members that aren't given here. A pair of members is compared in the methods that have both. The methods disagree on it if two put it in opposite orders, each by more than any stated margin, and it's otherwise too close to tell if one is within that margin. Signs are counted likewise. A percentage is null where the mean size is within the margin. Agreement between methods doesn't show that they're right.", "quantities": [{"quantity": "the top above the free molecule, in eV", "methods_and_checks": ["Plane-wave PAW DFT. rev-vdW-DF2 made the structures and vibrations, from starts that learned potentials proposed, and r²SCAN+rVV10, optB88-vdW and RPBE are single points on those structures. optB88-vdW is close kin to rev-vdW-DF2, so their agreement shows little. RPBE has no dispersion, so it binds large fragments too weakly, to the slab and to each other. A star marks what is adsorbed. Energies are electronic, with no zero-point energy unless they say so. PET-MAD ran with D3 dispersion. A covered cell keeps its whole layer, and no barrier to getting through that is counted. Against 15 barriers of small molecules on Ru, Rh, Ir and NiAl, derived from measurements (three are those of functionals that match molecular beams, one of them RPBE), the mean absolute error was 0.41 eV (46% of the mean size) in rev-vdW-DF2, 0.50 (55%) in r²SCAN+rVV10, 0.35 (39%) in optB88-vdW and 0.16 (18%) in RPBE. On average rev-vdW-DF2 put the 7 from the gas 0.56 eV (77%) too low, the 5 splittings on the surface 0.29 eV (31%) too low and the 3 recombinations 0.28 eV (22%) too high. In rev-vdW-DF2, 29 differences between them of over 0.2 eV (0.87 on average) were 58% off, and 86% had the right sign. So rev-vdW-DF2 missed our pass mark (0.2 eV and 25%, with differences under 50% off and 85% right in sign). RPBE met it. Trends between faces are barely tested. No measured case had a halogen, a precursor or a large ligand, or was on Mo or a silicide. That check is of clean faces. Among spectators only two values were checked, water's binding among O on Ru and CO's barrier to burning among O on Rh (with 0.44 of a layer, against the measured 0.5), and the mean absolute error was 0.18 eV (20% of the mean size) in rev-vdW-DF2, 0.33 (37%) in r²SCAN+rVV10, 0.18 (21%) in optB88-vdW and 0.27 (30%) in RPBE. These are too few for a pass."], "members": [{"member": "none", "rev-vdW-DF2": -0.71, "r²SCAN+rVV10": -0.59, "optB88-vdW": -0.78, "RPBE": 1.35}, {"member": "iPr-dad*, 1 in the cell, or 0.7 a nm² (iPr-dad is 1,4-diisopropyl-1,4-diazabutadiene, C8H16N2)", "note": "Its own record lists doubts.", "rev-vdW-DF2": -0.32, "r²SCAN+rVV10": -0.16, "optB88-vdW": -0.54, "RPBE": 2.46}, {"member": "N(CH3)2*, 3 in the cell, or 2.0 a nm²", "note": "Its own record lists doubts.", "rev-vdW-DF2": -0.31, "r²SCAN+rVV10": -0.17, "optB88-vdW": -0.53, "RPBE": 2.49}, {"member": "CH3*, 6 in the cell, or 4.0 a nm²", "note": "Its own record lists doubts. ", "rev-vdW-DF2": -0.34, "r²SCAN+rVV10": -0.24, "optB88-vdW": -0.53, "RPBE": 2.11}, {"member": "I*, 6 in the cell, or 4.0 a nm²", "rev-vdW-DF2": -0.25, "r²SCAN+rVV10": -0.24, "optB88-vdW": -0.42, "RPBE": 2.51}, {"member": "Cl*, 8 in the cell, or 5.4 a nm²", "note": "Its own record lists doubts.", "rev-vdW-DF2": -1.05, "r²SCAN+rVV10": -0.7, "optB88-vdW": -1.43, "RPBE": 1.21}, {"member": "Co*, 9 in the cell, or 6.1 a nm²", "note": "Its own record lists doubts.", "rev-vdW-DF2": -3.44, "r²SCAN+rVV10": -3.03, "optB88-vdW": -3.31, "RPBE": 0.43}, {"member": "H*, 9 in the cell, or 6.1 a nm²", "note": "Its own record lists doubts.", "rev-vdW-DF2": -0.2, "r²SCAN+rVV10": 0.08, "optB88-vdW": -0.33, "RPBE": 1.79}, {"member": "Si*, 24 in the cell, or 16.1 a nm²", "note": "Its own record lists doubts.", "rev-vdW-DF2": -0.58, "r²SCAN+rVV10": -0.37, "optB88-vdW": -0.7, "RPBE": 1.67}], "agreement": {"margin": 0.05, "all methods but RPBE": {"on_each_member's_sign": {"agree": 8, "disagree": 1}, "on_each_pair's_order": {"agree": 29, "disagree": 2, "too_close_to_tell": 5}}, "all methods": {"on_each_member's_sign": {"agree": 0, "disagree": 9}, "on_each_pair's_order": {"agree": 26, "disagree": 6, "too_close_to_tell": 4}}, "r²SCAN+rVV10 against rev-vdW-DF2": {"on_each_member's_sign": {"agree": 8, "disagree": 1}, "on_each_pair's_order": {"agree": 29, "disagree": 2, "too_close_to_tell": 5}, "mean_difference": 0.198, "mean_absolute_difference_as_percent_of_the_mean_size": 24.7, "mean_absolute_difference_in_changes_between_members_as_percent_of_their_mean_size": 16.7}, "optB88-vdW against rev-vdW-DF2": {"on_each_member's_sign": {"agree": 9, "disagree": 0}, "on_each_pair's_order": {"agree": 32, "disagree": 0, "too_close_to_tell": 4}, "mean_difference": -0.152, "mean_absolute_difference_as_percent_of_the_mean_size": 22.6, "mean_absolute_difference_in_changes_between_members_as_percent_of_their_mean_size": 16.7}, "RPBE against rev-vdW-DF2": {"on_each_member's_sign": {"agree": 0, "disagree": 9}, "on_each_pair's_order": {"agree": 27, "disagree": 3, "too_close_to_tell": 6}, "mean_difference": 2.58, "mean_absolute_difference_as_percent_of_the_mean_size": 322.5, "mean_absolute_difference_in_changes_between_members_as_percent_of_their_mean_size": 68.8}}}]}